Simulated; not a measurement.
{"formula": "Zr5Al3", "space_group": "P6_3/mcm", "property": "magnetic ground state among collinear orders", "method": {"name": "r²SCAN", "program": "dft", "known_error": "On metals with no moment on V to Ni or in an f shell in our tests, it told rightly whether a magnet has a net moment or is an antiferromagnet in 4 of 7, gave moments to 7 of 18 that have no magnetic order, and made weak magnets' moments several times too large. Its competing phases and elements may have used one too. Put on one zero, their energies agreed within 0.13 meV per atom in nine of ten, but about one magnetic run in fifty ended in another state."}, "notes": ["The moments are spins alone, and a site's is that within a sphere whose radius is about 0.4 of its atom's shortest bond.", "A label such as Zr1 counts that element's sites, in the structure's order.", "A real form can lie above another if it is made at high pressure or temperature. DFT can also misrank two forms, as r²SCAN puts rutile above anatase, and hcp Co above bcc."], "caution": "Some of these results are doubtful; see the notes after them.", "structure": {"cell": {"a": 8.322, "c": 5.56}, "sites": [["Zr", "4d", "1/3", "2/3", 0], ["Zr", "6g", 0.2395, 0, 0.25], ["Al", "6g", 0.6071, 0, 0.25]], "relaxed_in": "r²SCAN", "starting_structure": "a calculated one from the Materials Project"}, "values": {"magnetic_order": "antiferromagnetic", "kind_of_order_is_decided_in_this_method": false, "net_moment_μB_per_formula_unit": 0.0, "site_moments_μB": {"Zr1": [0.16, -0.16]}, "list_of_orders": [{"order": "the ground state's order (spins opposed in half of the Zr1–Zr1 pairs at 2.79 Å)", "energy_meV_per_magnetic_atom": -2.4}, {"order": "no moments", "energy_meV_per_magnetic_atom": 0}, {"order": "parallel spins", "energy_meV_per_magnetic_atom": 10.6}]}, "ground_state": {"method": "r²SCAN", "program": "dft", "energy_above_hull_meV_per_atom": 61}, "notes_on_the_results": {"notes": ["By their coarse meshes of k-points, the list's energies can be several meV off.", "Another structure of this formula, one from the Materials Project in space group I4/mcm, lies 38 meV per atom below the crystal.", "The magnetic order is undecided, since the lowest states are too close to rank with confidence. The values are for one of them. Spins are opposed in half of the Zr1–Zr1 pairs at 2.78 Å. The spins form (001) layers 2.8 Å apart, two up and two down. Only some starts reach its moments, and DFT often gives such a metal moments that the real one lacks, so this one's may not be real.", "This is the lowest state found from 11 collinear starts. The list's distances and energies, per magnetic atom, are from rougher runs with fewer k-points, on the structure relaxed from parallel spins. With the two compared states relaxed and with the full k-points, this state lies 3.7 meV per magnetic atom below the state without moments. The atoms that count as magnetic here are 2/5 of the Zr."]}}